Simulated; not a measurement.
{"formula": "Sc2S3", "space_group": "Pnma", "property": "effective masses", "method": {"name": "r²SCAN without spin–orbit coupling or phonons, as the bare bands' conductivity masses, averaged over each edge's carriers at 300 K", "program": "The DFT code and BoltzTraP2 26.3.1", "known_error": "In our tests against HSE06 with spin–orbit coupling, r²SCAN's mean masses were 8% off for the electrons of 12 semiconductors and 13% off for the holes of nine, which were mostly too light."}, "notes": ["A carrier's mass is the harmonic mean over directions.", "The distance to the next band is the least at one k-point, among the states within 0.1 eV of the edge.", "Coordinates of k are in the reciprocal axes of the conventional cell.", "The remaining notes are on the crystal's structure and ground state.", "The gap in r²SCAN is typically 20 to 30% too narrow, by our tests."], "caution": "The crystal's structure or ground state is in some doubt; see the notes after the results.", "structure": {"cell": {"a": 6.731, "b": 9.556, "c": 6.188}, "sites": [["Sc", "4a", 0, 0, 0], ["Sc", "4c", 0.102, 0.25, 0.4535], ["S", "4c", 0.4383, 0.25, 0.6613], ["S", "8d", 0.182, 0.5839, 0.6751]], "relaxed_in": "r²SCAN", "starting_structure": "a calculated one from the Materials Project"}, "values": {"electron_mass_mₑ": 1.2, "electron_masses_by_direction_mₑ": {"along c": 0.89, "along b": 1.1, "along a": 1.9}, "electron_density_of_states_mass_mₑ": 1.8, "effective_density_of_conduction_states_at_300_K_per_cm3": 6e+19, "conduction_bottom_at": "zone-boundary point k = (0.5, 0, 0.5)", "distance_to_the_next_conduction_band_eV": 0.0, "hole_mass_mₑ": 0.75, "hole_masses_by_direction_mₑ": {"along b": 0.34, "along c": 1.4, "along a": 2.8}, "hole_density_of_states_mass_mₑ": 1.0, "effective_density_of_valence_states_at_300_K_per_cm3": 2.5e+19, "valence_top_at": "Γ", "distance_to_the_next_valence_band_eV": 0.04}, "ground_state": {"method": "r²SCAN", "program": "dft", "energy_above_hull_meV_per_atom": 93, "magnetic_order": "none"}, "notes_on_the_results": {"notes": ["Two bands meet at the conduction bottom, to within 5 meV.", "The remaining notes are on the crystal's structure and ground state.", "The crystal lies 93 meV per atom above another structure of this formula, one from the Materials Project in space group Fddd."]}, "run_times": {"this_property": ["r²SCAN single point with band energies, 6 runs (20 atoms, 24 k-points): from 6 s (bands at 36 k-points) to 31 s (bands at 320 k-points) on 16 vCPUs, summing to 1.9 min.", "BoltzTraP2, band interpolation and Boltzmann transport (20 atoms, 10 bands, 537 irreducible k-points): 12 s on 4 vCPUs (AMD EPYC).", "Together these used 30 vCPU-minutes."]}}